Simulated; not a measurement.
{"formula": "NaTaO3", "space_group": "P4/mbm", "property": "refractive index and optical absorption", "method": {"name": "r²SCAN by independent particles, moved to HSE06's gap, without excitons, local fields, phonons or spin–orbit coupling", "program": "dft", "known_error": "In our tests on 54 crystals with direct gaps over 1.2 eV, it missed the refractive index measured below the gap by 3% on average, while Abbe numbers were about a quarter too high, and absorption near the edge was often only half the measured."}, "notes": ["The onsets share the error of HSE06's gap. In our tests on 25 oxides of early transition metals to which it gave 2 to 4 eV, HSE06 missed the measured gap, mostly an edge of absorption, by 0.4 eV on average, and was usually too wide.", "The remaining notes are on the crystal's structure and ground state.", "A real form can lie above another if it is made at high pressure or temperature. DFT can also misrank two forms, as r²SCAN puts rutile above anatase, and hcp Co above bcc.", "The gap in r²SCAN is typically 20 to 30% too narrow, by our tests.", "With spin–orbit coupling a gap in r²SCAN is usually too narrow, so it needn't be nearer the real one than the gap without."], "structure": {"cell": {"a": 5.48, "c": 3.955}, "sites": [["Na", "2c", 0, 0.5, 0.5], ["Ta", "2a", 0, 0, 0], ["O", "2b", 0, 0, 0.5], ["O", "4g", 0.1984, 0.6984, 0]], "relaxed_in": "r²SCAN", "starting_structure": "a measured one from the Crystallography Open Database"}, "values": {"refractive_index_at_long_wavelengths": 2.07, "electronic_permittivity": 4.27, "refractive_index_at_589_nm": 2.13, "birefringence_at_long_wavelengths": 0.004, "birefringence_at_589_nm": 0.004, "abbe_number": 24, "onset_of_direct_absorption_at_1_per_μm_eV": 4.58, "onset_above_band_gap_eV": 0.79, "onset_of_direct_absorption_at_10_per_μm_eV": 4.74, "direct_absorption_at_589_nm_per_μm": 0, "efficiency_of_an_ideal_solar_cell_0.5_μm_thick_by_direct_absorption_percent": 0.0}, "ground_state": {"method": "r²SCAN", "program": "dft", "energy_above_hull_meV_per_atom": 8, "magnetic_order": "none"}, "notes_on_the_results": {"notes": ["Every transition is moved up by 0.99 eV, which makes the least direct gap 4.20 eV, as in HSE06. The band gap in HSE06 is 3.79 eV, and without phonons nothing is absorbed between the two.", "The transition across r²SCAN's least direct gap, at Z, is forbidden or nearly so: its Kane energy 2|p|²/m is under 0.01 eV. The first transition at that point whose mean Kane energy is 1 eV or more lies 0.63 eV higher.", "Direct absorption that is under 1 per μm, but can still matter in a thick piece, begins at the least direct gap of 4.20 eV.", "Some polarisation reaches 1 per μm at 4.45 eV, and at 4.62 eV all of them do, a spread of 0.17 eV. By axis, it is first reached at 4.62 eV across c and 4.45 eV along c.", "Up to 11 eV, the mean ε₂, smoothed by 0.1 eV, has a peak of 6.5 at 7.7 eV.", "Spin–orbit coupling, which is left out, narrows the band gap by 0.13 eV, but hardly changes the least direct one.", "The remaining notes are on the crystal's structure and ground state.", "The crystal lies 8 meV per atom above another structure of this formula, a measured one (COD 2310716) in space group Pnma."]}, "run_times": {"this_property": ["HSE06 single point with band energies (10 atoms, 108 k-points, bands at 6 k-points): 17 s on 16 vCPUs (AMD EPYC).", "r²SCAN single point with independent-particle optics, 2 runs (10 atoms, 175 k-points): 11 s (1 k-point for the optics, 26 empty bands) and 5.3 min (38 empty bands, k·p interpolation between the k-points) on 4 vCPUs (Intel Xeon).", "Together these used 26 vCPU-minutes."]}}